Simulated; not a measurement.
{"formula": "Sc3InS6", "space_group": "R3", "property": "point defect", "of": {"defect": "In on S's site", "site": ["S", "9b", 0.0107, 0.3102, 0.0975]}, "method": {"name": "HSE06 supercell at one k-point, with the atoms held where r²SCAN left them after a search in PBEsol, and corrected for its size", "program": "VASP 6.6.1, with our DFT code for the band gap and the permittivities, and pydefect 0.10.1 for the correction"}, "notes": ["The remaining notes are on the crystal's structure and ground state.", "The gap in r²SCAN is typically 20 to 30% too narrow, by our tests."], "caution": "Some of these results are doubtful; see the notes after them.", "values": {"host_band_gap_eV": 2.4, "stable_charges": [3, 2, 1, 0], "further_charges_may_be_stable": true, "transition_levels": [{"charges": "+3/+2", "above_valence_band_eV": 1.62, "below_conduction_band_eV": 0.78}, {"charges": "+2/+1", "above_valence_band_eV": 1.64, "below_conduction_band_eV": 0.76}, {"charges": "+1/0", "above_valence_band_eV": 2.38, "below_conduction_band_eV": 0.03, "kind": "shallow donor"}]}, "structure": {"cell": {"a": 6.495, "c": 17.626}, "sites": [["Sc", "3a", 0, 0, 0], ["Sc", "3a", 0, 0, 0.1958], ["Sc", "3a", 0, 0, 0.5049], ["In", "3a", 0, 0, 0.7017], ["S", "9b", 0.0015, 0.69, 0.5972], ["S", "9b", 0.0107, 0.3102, 0.0975]], "relaxed_in": "r²SCAN", "starting_structure": "a calculated one from the Alexandria database"}, "ground_state": {"method": "r²SCAN", "program": "our DFT code", "energy_above_hull_meV_per_atom": 45, "magnetic_order": "none"}, "notes_on_the_results": {"notes": ["Charges from +3 to −3 were calculated, in a supercell of 50 atoms whose images lie 9.5 Å apart. There, at one mean-value k-point, away from Γ, VASP relaxed 18 defect structures with PBEsol, and then, with r²SCAN, the best at each charge that the defect held. A relaxation stops, often at its first step in the second functional, once it is predicted to gain under 4 meV more in the first or 8 meV in the second, and that gain is counted. One that runs out of steps may have up to 50 meV left. The size correction (after Kumagai and Oba) uses a static permittivity of 20 to 23 by axis. Of two sites it is on the one that is lowest at a charge of −3, by 0.46 eV in PBEsol. Its other charges were started only there, and on another site its levels may differ.", "VASP then ran HSE06 on four of the defect's structures and on the perfect cell, with the atoms held. Those are the states that were stable in r²SCAN or might become so, and the hybrid hasn't tested any other charge. The valence-band top is the perfect cell's highest level, moved by r²SCAN's step from its k-point to the true top, and the gap of 2.4 eV is HSE06's by our DFT code.", "As the Fermi level rises through the gap, the defect's charge seems to go from +3 to +2, then +1, then 0. (+3/+2) lies 1.62 eV above the valence-band top and 0.78 eV below the conduction-band bottom. (+2/+1) lies 1.64 eV above the valence-band top and 0.76 eV below the conduction-band bottom. (+1/0) is shallow: no deeper state of its electron was found, and a hydrogen-like model with a calculated band mass of 0.79 free-electron masses binds it by roughly 0.025 eV. No negative state was found to be stable in the gap.", "Counting from the valence-band top, the study from r²SCAN's energies, in the same gap, has (+3/+2) at 1.53 eV; (+2/+1) at 1.58 eV; (+1/0) shallow, about 0.025 eV from the conduction-band bottom by a hydrogen-like model.", "At a charge of +1, it has 3 S at 2.61 to 2.88 Å, 1 In at 2.88 Å and 1 Sc at 2.89 Å, where S had 1 In at 2.56 Å and 3 Sc at 2.57 to 2.63 Å (of which 2 Sc are now 3.27 to 4.22 Å away), and lies 1.5 Å off the site. At a charge of +2, with one unpaired electron and 33% of the atoms' spin on one In, it has 3 S at 2.62 to 2.86 Å, 1 Sc at 2.94 Å and 1 In at 2.96 Å, where S had 1 In at 2.56 Å and 3 Sc at 2.57 to 2.63 Å (of which 2 Sc are now 3.28 to 4.28 Å away), and lies 1.6 Å off the site. At a charge of +3, it has 4 S at 2.63 to 3.08 Å and 1 Sc at 2.96 Å, where S had 1 In at 2.56 Å and 3 Sc at 2.57 to 2.63 Å (of which 2 Sc are now 3.25 to 4.28 Å away and 1 In is now 3.22 Å away), and lies 1.6 Å off the site.", "In HSE06 some of the charge is in a band at a charge of 0, so that state is left out.", "These further numbers aren't settled. A state at a charge of 0 isn't counted, since some of the charge is in a band. If it is counted, then by HSE06's own states, at +3, +2, +1 and 0, (+1/0) lies 0.05 eV below the conduction-band bottom. The energy of so spread an electron depends on the cell. At its one k-point, the perfect crystal's lowest empty level lies 0.25 eV above the conduction-band bottom, and the electron gains up to 0.12 eV by exchange with itself.", "No charge more positive than +3 was calculated, though it may reach one, so a level may be missing. Only the nearest neighbours are listed, so longer bonds may be left out.", "The study in r²SCAN has these doubts, which the hybrid hasn't tested. A separate search, for the crystal's doping limits, found this defect lower, with a formation energy at the valence-band top of −3.32 eV at a charge of +5 and −2.45 eV at +4, though perhaps on another site. So a stable charge or a level may be missing or wrong here.", "A shallow level's depth isn't the hybrid's own, since the model takes its mass and permittivity from the study in r²SCAN. The charge +2 is stable by only 0.01 eV, which is within this method's error, so it may not be stable at all. HSE06 often makes so wide a gap too narrow, by a few tenths of an eV or, in the widest, by over 2 eV, so levels may lie further from one edge or both than is given, and one just inside the true gap may be missed."], "on_the_method": {"known_error": "This sort of defect wasn't checked systematically, but donors' levels deeper than 0.1 eV were 0.3 eV from measured ones on average, and anion vacancies' 0.5 eV."}}, "run_times": {"this_property": ["Our DFT code, r²SCAN single point (10 atoms, 50 k-points): 7 s on 4 vCPUs (Intel Xeon 6975P-C).", "Our DFT code, HSE06 single point with band energies (10 atoms, 50 k-points, bands at 2 k-points): 57 s on 16 vCPUs (AMD EPYC).", "Our DFT code, r²SCAN single point with band energies (10 atoms, 98 k-points, bands at 4 k-points): 12 s on 4 vCPUs (Intel Xeon Platinum 8259CL).", "Our DFT code, r²SCAN DFPT Γ-point phonons, permittivity and Born charges with their ground state (10 atoms, 81 k-points, further k-points of its own for the field's response): 5 s on one H100 GPU.", "pydefect, finite-size charge corrections, 22 runs: 1 to 4 s each on 4 vCPUs (AMD EPYC), summing to 52 s.", "Its runs, timed or not, include those on the perfect crystal, and the semilocal search for the defect's structures."]}}